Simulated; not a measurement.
{"formula": "Cs2ZnNp2S6", "space_group": "C2/m", "property": "refractive index and optical absorption", "method": {"name": "r²SCAN+rVV10 by independent particles, moved to HSE06's gap, without excitons, local fields, phonons or spin–orbit coupling", "program": "dft", "known_error": "We have no test on magnets, and in our tests on 54 other crystals with direct gaps over 1.2 eV, it missed the refractive index measured below the gap by 3% on average."}, "notes": ["Spin–orbit coupling, which is left out, splits a partly filled f shell, and may change the gap and this spectrum markedly.", "The onsets share the error of HSE06's gap. We have no test on such magnets, and in our tests on four magnetic dioxides of actinides HSE06 missed the measured gap by 0.3 eV on average.", "The remaining notes are on the crystal's structure and ground state.", "A partly filled 5f shell has several states in r²SCAN, and a calculation can end in one that is up to 0.1 eV per atom above the lowest, with another gap and another ranking of the magnetic orders.", "The ground state's moments on neptunium are the spins alone, without the orbital moments that spin–orbit coupling brings. The real moments on neptunium, and their order, may be quite different, or they may vanish.", "r²SCAN puts the filled 5f levels of neptunium too high and the empty ones too low, so the real gap may be much wider than r²SCAN's.", "With spin–orbit coupling a gap in r²SCAN+rVV10 is usually too narrow, so it needn't be nearer the real one than the gap without.", "r²SCAN+rVV10 can choose the wrong magnetic order, or give one to a crystal that really has none."], "caution": "Some of these results are doubtful; see the notes after them.", "structure": {"cell": {"a": 6.662, "b": 12.155, "c": 8.503, "beta": 105.45}, "sites": [["Cs", "4g", 0, 0.1575, 0], ["Zn", "2c", 0, 0, 0.5], ["Np", "4h", 0, 0.3341, 0.5], ["S", "4i", 0.246, 0, 0.3409], ["S", "8j", 0.2313, 0.1737, 0.6823]], "relaxed_in": "r²SCAN+rVV10", "starting_structure": "a calculated one from the Alexandria database"}, "values": {"refractive_index_at_long_wavelengths": 2.2, "electronic_permittivity": 4.85, "refractive_index_at_589_nm": 2.35, "refractive_index_at_589_nm_by_polarisation": {"nearly perpendicular to the ab plane": 2.15, "at 31° from b": 2.42, "at 32° from a": 2.48}, "birefringence_at_long_wavelengths": 0.221, "birefringence_at_589_nm": 0.324, "abbe_number": null, "onset_of_direct_absorption_at_1_per_μm_eV": 2.44, "onset_above_band_gap_eV": 0.01, "onset_of_direct_absorption_at_10_per_μm_eV": 3.34, "direct_absorption_at_589_nm_per_μm": 0, "efficiency_of_an_ideal_solar_cell_0.5_μm_thick_by_direct_absorption_percent": 12.8}, "ground_state": {"method": "r²SCAN+rVV10", "program": "dft", "energy_above_hull_meV_per_atom": 71, "magnetic_order": "antiferromagnetic"}, "notes_on_the_results": {"notes": ["Every transition is moved up by 1.30 eV, which makes the least direct gap 2.44 eV, as in HSE06. That is also its band gap, to within 0.02 eV.", "The transition across r²SCAN+rVV10's least direct gap is forbidden or nearly so: its Kane energy 2|p|²/m is under 0.01 eV. The first transition at that point whose mean Kane energy is 1 eV or more lies 2.73 eV higher.", "Some polarisation reaches 1 per μm at 2.44 eV, and at 2.79 eV all of them do, a spread of 0.35 eV. The first polarisation lies at 27° from b and the last at 46° from b, 58° apart. In between, the strongest absorption falls back to 1.7 per μm, at 2.70 eV.", "Up to 9 eV, the mean ε₂, smoothed by 0.1 eV, has peaks of 0.78 at 2.5 eV and 5.0 at 5.6 eV.", "The mean index rises by 0.0977 from 656 to 486 nm, for an Abbe number of 13.9, which doesn't count, since the crystal absorbs at or near those wavelengths.", "Sunlight (AM1.5G) offers 7.2 mA/cm² above the band gap of 2.42 eV, of which a film 500 nm thick on a mirror, with no reflection at its front, absorbs 6.6. With only the radiative loss of a perfect absorber with that gap, a film's efficiency would be 12.8%. That is as uncertain as the absorption near the edge.", "The shift exceeds the gap that it corrects, so the strength of the absorption near the edge is uncertain. Where that absorption is strong, the index is uncertain too, even at long wavelengths. In a magnet one shift for all transitions is crude, and those within an ion's own shell, which colour many such crystals, are missing. With Np, spin–orbit coupling could lower the edge by anything from almost nothing to about 1.2 eV, and no value from this spectrum is corrected for that. If p, d or f levels of Np form a band edge, spin–orbit coupling mixes them, which can brighten a weak or forbidden transition, though not one that parity forbids, and can shrink the spread between polarisations. r²SCAN+rVV10 misplaces the f levels of Np, so the transitions from or to them are unreliable."]}, "run_times": {"this_property": ["HSE06 single point with band energies, with its SCF unconverged (22 atoms, 12 k-points, bands at 7 k-points, spin-polarised): 67 s on 32 vCPUs (AMD EPYC).", "HSE06 single point with band energies, 2 runs (22 atoms, 12 k-points, bands at 7 k-points, spin-polarised): 10 to 18 min each on 32 vCPUs (AMD EPYC).", "PBEsol+U single point, 2 runs (22 atoms, 6 k-points, spin-polarised): 13 to 87 s each on 4 vCPUs (AMD EPYC).", "PBEsol+U search for the lowest filling of the orbitals (22 atoms, 6 k-points, spin-polarised, light settings): 2.4 min on 4 vCPUs (AMD EPYC).", "r²SCAN+rVV10 single point with independent-particle optics (22 atoms, 72 k-points, 164 empty bands, k·p interpolation between the k-points, spin-polarised): 37 min on 32 vCPUs (Intel Xeon).", "r²SCAN+rVV10 single point with independent-particle optics (22 atoms, 72 k-points, 1 k-point for the optics, 83 empty bands, spin-polarised): 16 min on 16 vCPUs (Intel Xeon).", "Together these used 40 vCPU-hours."]}}